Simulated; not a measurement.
{"formula": "ZrSiO4", "space_group": "I4_1/amd", "property": "the band gap in the modified Becke–Johnson potential, a semilocal stand-in for a hybrid", "method": {"name": "the mBJ potential, starting from the crystal as relaxed in r²SCAN", "program": "VASP 6.6.1", "run_in": "mBJ", "in_general": "Tran and Blaha's potential (2009) is made for gaps. It is self-consistent on the ground state's structure and magnetic order, without spin–orbit coupling. In our tests against measured gaps, it erred by 0.2 eV without bias for 29 common s–p semiconductors, where r²SCAN was 0.55 too low. mBJ averaged 0.7 too low for wide-gap insulators, 0.4 for empty d shells and 1.3 for copper(I). Open d shells can be far off. VASP gives the potential and its levels, and our own scripts find the band edges.", "caveats": ["The authors of mBJ fitted its two parameters to the measured band gaps of 23 solids, and this crystal may have been among them."]}, "structure": {"origin_choice": 2, "cell": {"a": 6.624, "c": 5.988}, "sites": [["Zr", "4a", 0, 0.75, 0.125], ["Si", "4b", 0, 0.25, 0.375], ["O", "16h", 0, 0.066, 0.1959]], "relaxed_in": "r²SCAN", "starting_structure": "a measured one from the Crystallography Open Database"}, "values": {"band_gap_in_mBJ_in_eV": 5.64, "excess_of_the_least_direct_gap_over_the_band_gap_in_mBJ_in_eV": 0.13}, "notes_on_the_results": {"notes": ["Band gap in mBJ, by VASP, on the structure that r²SCAN gave: 5.64 eV, indirect, from Γ to a point near k = (0.42, 0.38, 0.46). The least direct gap is 5.77 eV, at Γ. Here k is in the reciprocal axes of the conventional cell.", "The potential's strength c, which follows from the cell's mean of |∇ρ|/ρ, is 1.42. Becke and Johnson's own potential has c = 1.", "Band gap in r²SCAN itself, by our DFT code in the ground state: 5.24 eV, indirect, from Γ to a point near k = (0.42, 0.39, 0.45)."]}, "run_times": {"this_calculation": ["VASP, mBJ ground state and band-edge search (12 atoms, 4×4×4 k-mesh): 77 s on 16 vCPUs (AMD EPYC)."]}}